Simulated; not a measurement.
{"formula": "HfP2S6", "space_group": "Fdd2", "property": "self-trapping of a carrier as a small polaron", "of": {"carrier": "hole"}, "method": {"name": "r²SCAN+rVV10 supercell at one k-point, searched from several distortions in PBEsol, with the carrier's self-interaction avoided by taking its energy from an orbital of the distorted, neutral cell and its forces from a run with a twentieth of it, and corrected for the cell's size", "program": "VASP 6.6.1, with our DFT code for the permittivities, and pydefect 0.10.1 for the correction", "known_error": "In 34 cases in oxides and halides, of which only three were free holes, it agreed with measurement on whether a carrier traps itself."}, "notes": ["The values leave out spin–orbit coupling.", "The remaining notes are on the crystal's structure and ground state.", "The gap in r²SCAN+rVV10 is typically 20 to 30% too narrow, by our tests."], "caution": "Some of these results are doubtful; see the notes after them.", "structure": {"cell": {"a": 7.678, "b": 11.352, "c": 21.563}, "sites": [["Hf", "8a", 0, 0, 0], ["P", "16b", 0.1121, 0.0615, 0.1615], ["S", "16b", 0.0137, 0.2226, 0.9858], ["S", "16b", 0.0091, 0.2254, 0.1694], ["S", "16b", 0.012, 0.2726, 0.331]], "relaxed_in": "r²SCAN+rVV10", "starting_structure": "a calculated one from the Materials Project"}, "values": {"trapping_energy_eV": null}, "ground_state": {"method": "r²SCAN+rVV10", "program": "our DFT code", "energy_above_hull_meV_per_atom": 0, "magnetic_order": "none"}, "notes_on_the_results": {"notes": ["The supercell has 54 atoms, and its images lie 11.4 Å apart. In that cell, at one mean-value k-point, away from Γ, VASP relaxed six starting distortions with PBEsol, and then with r²SCAN+rVV10 the three lowest that stayed localised and the likeliest that didn't. In r²SCAN+rVV10, at that k-point, the undistorted cell's highest filled orbital is 91% on S and 6% on P, counting only what lies within spheres about the atoms. The hole's level is the energy of the highest filled orbital of the distorted, neutral cell.", "The numbers below aren't settled, and the hole may not be trapped at all, since it is spread over many atoms, and bound only by the correction for the cell's size.", "The hole may trap itself, but gains only 0.05 eV over a free one at the valence-band top, which is within this method's error. Its level lies 0.43 eV above that edge, and the distortion costs 0.38 eV of that. In this small cell the hole is on the verge of spreading out, so these numbers are for the lowest-energy structure in which it stayed localised. The true polaron may be a little wider, with a slightly different energy, and its level's depth is less certain than usual.", "16% of its orbital is on one S, with 21% in all on two more S, up to 5.0 Å away. The first S's bond to P, of 2.01 Å, hardly changes, and its bond to Hf, of 2.55 Å, lengthens by 0.07 Å.", "These energies already include pydefect's correction for the cell's small size, mostly for the ions' polarisation beyond it. It lowers the hole's energy by 0.15 eV and deepens its level by 0.27 eV, but those parts depend on the supercell, and only the totals belong to the crystal. The correction uses a high-frequency permittivity of 4.0 to 5.7 by axis, and a static permittivity of 5.4 to 10.0 by axis.", "Other starting structures left the hole on and around one S (one with 1 Hf and 1 P neighbours) but with another distortion, 0.01 eV higher (too little to tell which is truly lower), or on and around one S (one with 1 Hf and 1 P neighbours) but with yet another distortion, 0.03 eV higher (too little to tell which is truly lower).", "Hopping barrier: not settled, since hops are searched for in PBEsol, which doesn't hold the hole in this state.", "Another form of this crystal is 4 meV per atom lower, so this one may be unstable to a distortion that this supercell can't hold."]}, "run_times": {"this_property": ["Our DFT code, r²SCAN single point, 2 runs (18 atoms): 12 s (24 k-points) and 31 s (96 k-points) on 4 vCPUs (AMD EPYC).", "Our DFT code, r²SCAN single point with band energies, 2 runs (18 atoms, 24 k-points): 13 s (bands at 31 k-points) and 16 s (bands at 54 k-points) on 16 vCPUs (AMD EPYC).", "Our DFT code, r²SCAN single point with band energies (18 atoms, 24 k-points, bands at 10 k-points): 20 s on 4 vCPUs (AMD EPYC).", "Our DFT code, r²SCAN DFPT Γ-point phonons, permittivity and Born charges with their ground state (18 atoms, 32 k-points, further k-points of its own for the field's response): 75 s on 16 vCPUs (AMD EPYC).", "pydefect, finite-size charge corrections, 9 runs: 3 to 6 s each on 4 vCPUs (AMD EPYC), summing to 37 s."]}}